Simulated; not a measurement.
{"step": "MoO2Cl2* + B* → MoO2Cl* + BCl*", "face": "Mo(110)", "about": "Part of a network of reactions for the thermal atomic layer deposition of Mo on itself. The slab was cut from the crystal at rev-vdW-DF2's lattice (a = 3.149 Å), and is 6.7 Å thick, with its lowest 50% of atoms held. In rev-vdW-DF2's tests of this slab with Cl, CO and an adatom, a finer k-mesh than the energies' moved an energy of adsorption by up to 0.03 eV (1.5%), a wider cell (where the site was the same) by 0.02 eV (0.8%), and more held layers by 0.02 eV (0.9%), where the percentages are of those energies' mean size. ", "method": "Plane-wave PAW DFT in our DFT code. rev-vdW-DF2 made the structures and vibrations, from starts that learned potentials proposed, and r²SCAN+rVV10, optB88-vdW and RPBE are single points on those structures. optB88-vdW is close kin to rev-vdW-DF2, so their agreement shows little, and RPBE has no dispersion, so it binds large fragments too weakly. A star marks what is adsorbed. Each fragment is alone in its cell on a clean face, where a film that grows is crowded and rough. Energies are electronic, with no zero-point energy unless they say so. The slab is Mo64, with its lowest 32 atoms held, in a cell of 1.12 nm² by 22.5 Å, with a dipole correction. Its k-mesh is 2×2 shifted for structures and 3×3 for energies, which are extrapolated from a Gaussian smearing of 0.2 eV. Each energy had a search for lower electronic states. rev-vdW-DF2's also tested for a magnet, and the other methods have spin only where it found one. Wavenumbers are with the slab held still, so by the reduced mass the stretch of a bond to one of its atoms is too low, by up to about half where that atom is much the lighter. Reactants and products are each at their lowest found, and apart, from runs that aren't among those timed here. For a metal complex that any cycle doses, a whole silane, H2, O2, O3 and N2O, that is only among the forms in which it lands from the gas. Atoms count as bonded within 1.22 times the sum of their covalent radii plus 0.1 Å, and hollows of different stacking aren't told apart.", "search": "The learned potential PET-MAD began 36 scans and 80 guesses with the bonds half made, and refined the lowest, which it also tried at 24 other places. Another learned potential climbed from 32 copies of the lowest tops. DFT tried 4 of the lowest paths, and a lower one may exist. Moves between sites and conformers are taken to be faster than the step. One calculator jumped between all these structures, which is the likely cause of any warning on its trajectory's energy.", "known_errors": ["Against 15 barriers of small molecules on Ru, Rh, Ir and NiAl, derived from measurements (three are those of functionals that match molecular beams, one of them RPBE), the mean absolute error was 0.41 eV (46% of the mean size) in rev-vdW-DF2, 0.50 (55%) in r²SCAN+rVV10, 0.35 (39%) in optB88-vdW and 0.16 (18%) in RPBE. On average rev-vdW-DF2 put the 7 from the gas 0.56 eV (77%) too low, the 5 splittings on the surface 0.29 eV (31%) too low and the 3 recombinations 0.28 eV (22%) too high. In rev-vdW-DF2, 29 differences between them of over 0.2 eV (0.87 on average) were 58% off, and 86% had the right sign. So rev-vdW-DF2 missed our pass mark (0.2 eV and 25%, with differences under 50% off and 85% right in sign). RPBE met it. Trends between faces are barely tested. No measured case had a halogen, a precursor or a large ligand, or was on Mo or a silicide.", "In all 26 whole reactions that were checked against tabulated enthalpies (of metal halides, carbonyls and RuO₄), all four methods put the way from the gaseous precursor to the film too far uphill, by a mean 1.6 to 1.9 eV a molecule (47% to 57% of the mean size). Their spread doesn't show this error, and how it's shared among the steps is unknown.", "A random 162 steps were searched again on PET-MAD alone, about three times as hard and from another seed. In rev-vdW-DF2 its top was over 0.1 eV lower (about 14% of a typical barrier) in 24, and that much higher in 11. Only 10 of the lower ones were converged saddles that lead to the products, and those were at most 0.5 eV lower.", "As a test of the program alone, VASP made r²SCAN+rVV10 single points on the same structures for 1099 steps of smaller fragments without spin. Its barriers differed from our DFT code's by a mean 0.004 eV (0.6% of their mean size), and by at most 0.03."], "outcome": "The top is a saddle that was converged on DFT's forces, with a negative curvature along its mode. DFT relaxations from its two sides gave the structures before and after it. Those could stop at 0.05 eV/Å, so either may be a shelf and no true minimum.", "top_above_the_reactants_eV": {"rev-vdW-DF2": 0.93, "r²SCAN+rVV10": 0.99, "optB88-vdW": 0.93, "RPBE": 0.93, "range": "0.06 eV, 6% of their mean size (0.06 eV without RPBE)"}, "reaction_energy_eV": {"rev-vdW-DF2": 0.33, "r²SCAN+rVV10": 0.45, "optB88-vdW": 0.28, "RPBE": -0.05, "range": "0.50 eV, 180% of their mean size (0.17 eV without RPBE)", "signs": "differ, but only by RPBE's"}, "rates": {"about": "By transition-state theory, at kT/h over the highest in free energy of the top and the two sides, with no tunnelling, diffusion or count of equivalent paths. Where two fragments meet, a constant is per site, and is to be multiplied by both coverages. The adsorbate's atoms vibrate harmonically on a rigid slab, with imaginary modes and those under 50 cm⁻¹ raised to that, which understates the entropy of what is loosely bound.", "°C": [200, 300, 400], "forward": {"rev-vdW-DF2_zero_point_change_to_the_top_eV": -0.02, "rev-vdW-DF2_prefactor_over_the_top_at_300_°C_per_s": "4.6e+12", "log10_rate_constant_per_s": {"rev-vdW-DF2": [2.9, 4.6, 5.9], "r²SCAN+rVV10": [2.4, 4.2, 5.5], "optB88-vdW": [2.9, 4.7, 5.9], "RPBE": [2.9, 4.6, 5.9], "range": [0.5, 0.5, 0.4], "range_without_RPBE": [0.5, 0.5, 0.4]}}, "backward": {"rev-vdW-DF2_zero_point_change_to_the_top_eV": -0.01, "rev-vdW-DF2_prefactor_over_the_top_at_300_°C_per_s": "7.1e+11", "log10_rate_constant_per_s": {"rev-vdW-DF2": [5.5, 6.6, 7.4], "r²SCAN+rVV10": [6.2, 7.2, 7.9], "optB88-vdW": [5.0, 6.2, 7.0], "RPBE": [1.5, 3.3, 4.6], "range": [4.7, 3.9, 3.3], "range_without_RPBE": [1.2, 1.0, 0.9]}}}, "in_rev-vdW-DF2": {"apart": {"MoO2Cl2*": "Mo to 4 Mo; Cl to 3 Mo; Cl to 2 Mo; O to 3 Mo; O to 2 Mo", "B*": "B to 4 Mo", "MoO2Cl*": "Mo to 4 Mo; Cl to 1 Mo; O to 3 Mo (×2)", "BCl*": "B to 4 Mo"}, "along_the_path": {"before": {"eV_against_the_top_on_the_structures_mesh": -0.65, "parting_Mo1–Cl2_Å": 2.5, "forming_Cl2–B6_Å": 3.54, "bonded": "Mo to 4 Mo; Cl to 1 Mo; Cl to 3 Mo; O to 3 Mo (×2); B to 5 Mo"}, "top": {"eV_against_the_top_on_the_structures_mesh": 0.0, "parting_Mo1–Cl2_Å": 3.42, "forming_Cl2–B6_Å": 2.49, "bonded": "Mo to 4 Mo; Cl to 3 Mo; Cl to 1 Mo; O to 3 Mo (×2); B to 4 Mo"}, "after": {"eV_against_the_top_on_the_structures_mesh": -0.6, "parting_Mo1–Cl2_Å": 5.18, "forming_Cl2–B6_Å": 1.77, "bonded": "Mo to 4 Mo; Cl to 1 Mo; O to 3 Mo (×2); B to 4 Mo"}}, "at_the_top": {"bonds_to_the_slab_Å": {"Mo1–Mo(s)": [2.46, 2.48, 2.83, 3.01], "Cl2–Mo(s)": [2.6, 2.61, 2.88], "Cl3–Mo(s)": [2.58], "O4–Mo(s)": [2.11, 2.13, 2.23], "O5–Mo(s)": [2.13, 2.13, 2.22], "B6–Mo(s)": [2.04, 2.16, 2.25, 2.7]}, "own_bonds_Å": {"Mo1–Cl3": 2.35, "Mo1–O4": 2.16, "Mo1–O5": 2.12}, "bader_charge_e": -2.98, "bader_charges_e": {"Mo1": 0.89, "Cl2": -0.54, "Cl3": -0.57, "O4": -1.11, "O5": -1.11, "B6": -0.54}, "work_function_eV": {"clean": 4.84, "with_it": 4.7}, "d_band_centre_of_the_bonded_atoms_when_clean_eV": -0.21, "largest_move_of_a_slab_atom_Å": 0.25, "wavenumbers_cm-1": "68i 78 98 108 122 164 196 209 263 266 308 329 338 371 430 441 459 573", "structure_Å": "Mo1 0.00 0.00 1.90; Cl2 -1.34 -3.14 2.17; Cl3 1.79 -1.27 2.74; O4 -2.09 -0.28 1.41; O5 -0.42 2.03 1.42; B6 -0.85 -5.40 1.25; Mo(s) 1.81 -1.31 0.16; Mo(s) 0.96 1.24 0.00; Mo(s) -0.88 -1.31 -0.01; Mo(s) -2.00 1.40 0.13; Mo(s) -2.74 -3.86 0.10; Mo(s) 0.04 -3.83 0.06; Mo(s) -3.65 -1.21 0.12; Mo(s) -0.08 3.78 0.10; Mo(s) -1.97 -6.53 -0.04; Mo(s) 0.80 -6.42 0.10"}}, "run_times": ["a search for a fragment's poses with the learned potential PET-MAD (69 atoms): 303 s on 16 vCPUs (AMD EPYC).", "a search for a step's saddles with the learned potential PET-MAD (70 atoms): 2,471 s on 16 vCPUs (AMD EPYC).", "rev-vdW-DF2 search for a saddle and its ends in our DFT code, with the learned potential PET-MAD choosing the steps, 2 runs (70 atoms): 573 to 999 s each on 16 vCPUs (AMD EPYC).", "rev-vdW-DF2 relaxation of a slab in our DFT code (64 atoms): 29 s on 16 vCPUs (AMD EPYC).", "rev-vdW-DF2 single point on a slab in our DFT code, with a search for lower electronic states, 3 runs (64 to 70 atoms): 19 to 315 s each on 16 vCPUs (AMD EPYC).", "r²SCAN+rVV10 single point on a slab in our DFT code, with a search for lower electronic states, 2 runs (64 to 70 atoms): 123 to 157 s each on 16 vCPUs (AMD EPYC).", "optB88-vdW single point on a slab in our DFT code, with a search for lower electronic states, 2 runs (64 to 70 atoms): 37 to 85 s each on 16 vCPUs (AMD EPYC).", "RPBE single point on a slab in our DFT code, with a search for lower electronic states, 2 runs (64 to 70 atoms): 32 to 58 s each on 16 vCPUs (AMD EPYC).", "searches for saddles and their ends with a learned potential, and not DFT (70 atoms): 9 s on one shared H100.", "rev-vdW-DF2 force constants of an adsorbate by finite differences in our DFT code (70 atoms): 699 s on 16 vCPUs (AMD EPYC)."]}